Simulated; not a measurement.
{"formula": "EuCdGeSe4", "space_group": "Ama2", "property": "a lanthanide's 4f levels, the gap with them, and whether a valence holds", "method": {"name": "r²SCAN+U on the 4f shell, starting from the crystal as relaxed in r²SCAN+rVV10", "program": "our DFT code", "settings": {"U": 5, "valence": 2}, "run_in": "r²SCAN+U, with Eu²⁺ and U = 5 eV", "in_general": "The crystal is recalculated, unmoved, with U on the 4f electrons, their spins usually parallel, without spin–orbit coupling or multiplets. Gaps are mostly too narrow: at U = 5 eV, EuO gets 0.3 eV in its measured cell, against 0.9 measured (Steeneken, arXiv:1203.6771), and less if relaxed without U. Trivalent ions' 4f levels lie 1.5 to 2.5 eV too low against anions' states, which widens Ce³⁺'s gaps. Our DFT code or VASP gives the states and their weights on the 4f shell, and our own scripts steer the shell to its valence and read the levels from those weights.", "caveats": ["The U of 5 eV was chosen here among published values, partly by the measured gaps of the lanthanides' sesquioxides, which may have included this crystal.", "With a divalent lanthanide this gap also depends on the program, since VASP's gaps at the same U were 0.3 to 0.7 eV narrower in tests."]}, "notes": ["4f levels: our DFT code calculated the crystal again in r²SCAN+U, with U − J = 5 eV on Eu's 4f electrons, which are in the valence, without spin–orbit coupling and without moving an atom. It started Eu as Eu²⁺, 4f⁷, with all 4f spins parallel."], "structure": {"cell": {"a": 10.652, "b": 10.514, "c": 6.694}, "sites": [["Eu", "4a", 0, 0, 0], ["Cd", "4b", 0.25, 0.1705, 0.4407], ["Ge", "4b", 0.25, 0.282, 0.9879], ["Se", "4b", 0.25, 0.0869, 0.8042], ["Se", "4b", 0.25, 0.4388, 0.74], ["Se", "8c", 0.0714, 0.2711, 0.2011]], "relaxed_in": "r²SCAN+rVV10", "starting_structure": "a measured one from the Crystallography Open Database"}, "values": {"band_gap_with_the_4f_electrons_by_r²SCAN+U_in_eV": 1.51, "position_of_the_highest_filled_4f_level_by_r²SCAN+U_in_eV": -0.3, "position_of_the_lowest_empty_4f_level_by_r²SCAN+U_in_eV": 10.1, "whether_the_4f_shell_keeps_its_valence_in_r²SCAN+U": true}, "notes_on_the_results": {"notes": ["The shell keeps that count.", "The highest filled 4f level is centred 0.3 eV below the top of the filled states that are less than half 4f, and the lowest empty one 10.1 eV above that top. The top of the valence band mixes 4f with other states, so the level from which these heights are measured can jump by over 1 eV between like crystals, whose heights shouldn't be compared.", "Band gap with the 4f electrons: 1.51 eV, from states that are 48% 4f to states that are 1% 4f.", "The spin moment on Eu is 6.93 μB, and the net spin moment 7.00 μB per formula unit."]}, "run_times": {"this_calculation": ["Our DFT code, r²SCAN+U ground state and band edges (14 atoms, 18 k-points, spin-polarised): 98 s on 16 vCPUs (Intel Xeon)."]}}